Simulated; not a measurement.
{"formula": "C12H16Fe2N4O2S2", "space_group": "Cc", "property": "electric field gradients and quadrupole couplings", "method": {"name": "r²SCAN+rVV10", "program": "dft", "known_error": "In our tests on 74 crystals, 83 quadrupole couplings of various elements lay typically 10% from the measured ones, and within 25% four times in five, though small ones can be far off."}, "notes": ["The gradients are for atoms at rest. Vzz is the tensor's principal value of largest size. A coupling is the size of eQVzz/h, for the isotope's tabulated quadrupole moment Q (Stone, IAEA, INDC(NDS)-0833, 2021). A site's number counts its element's sites in the structure's order.", "Our tests had no ²H, and no ¹⁴N in a molecule. Where water or a CH₃, NH₃ or NH₄ group turns, a measured coupling is an average, and can be far smaller.", "The remaining notes are on the crystal's structure and ground state.", "In a crystal of molecules, the gap in r²SCAN+rVV10 was typically 35 to 45% narrower than by G₀W₀ in our tests."], "caution": "The crystal's structure or ground state is in some doubt; see the notes after the results.", "structure": {"cell": {"a": 8.296, "b": 14.388, "c": 13.998, "beta": 100.14}, "sites": [["N", "4a", 0, 0.0132, 0], ["N", "4a", 0.0461, 0.3825, 0.3044], ["N", "4a", 0.2928, 0.4055, 0.7903], ["N", "4a", 0.3581, 0.1561, 0.9863], ["H", "4a", 0.0054, 0.288, 0.6697], ["H", "4a", 0.0788, 0.4138, 0.5092], ["H", "4a", 0.062, 0.0806, 0.6121], ["H", "4a", 0.1745, 0.0899, 0.5154], ["H", "4a", 0.1636, 0.2066, 0.2159], ["H", "4a", 0.3377, 0.5199, 0.7113], ["H", "4a", 0.2972, 0.1306, 0.7618], ["H", "4a", 0.3465, 0.2949, 0.144], ["H", "4a", 0.2891, 0.1122, 0.1944], ["H", "4a", 0.3705, 0.0159, 0.7899], ["H", "4a", 0.4497, 0.0634, 0.0947], ["H", "4a", 0.4016, 0.0708, 0.6799], ["H", "4a", 0.402, 0.0162, 0.9756], ["H", "4a", 0.4107, 0.412, 0.6732], ["H", "4a", 0.469, 0.3709, -0.0013], ["H", "4a", 0.5129, 0.4671, 0.7813], ["Fe", "4a", 0.0997, 0.2941, 0.9105], ["Fe", "4a", 0.3574, 0.3077, 0.4172], ["C", "4a", 0.0541, 0.0761, 0.5334], ["C", "4a", 0.1157, 0.359, 0.0157], ["C", "4a", 0.1671, 0.3536, 0.3505], ["C", "4a", 0.216, 0.3636, 0.8383], ["C", "4a", 0.2587, 0.2127, 0.9594], ["C", "4a", 0.3072, 0.2753, 0.5276], ["C", "4a", 0.2883, 0.1794, 0.2308], ["C", "4a", 0.3939, 0.4536, 0.7359], ["C", "4a", 0.3957, 0.0817, 0.7563], ["C", "4a", 0.4081, 0.2472, 0.1988], ["C", "4a", 0.4435, 0.4167, 0.467], ["C", "4a", 0.4519, 0.0766, 0.0182], ["O", "4a", 0.1252, 0.4022, 0.0868], ["O", "4a", 0.2765, 0.2538, 0.6025], ["S", "4a", 0.0119, 0.1836, 0.8005], ["S", "4a", 0.3368, 0.1601, 0.3624]], "relaxed_in": "r²SCAN+rVV10", "starting_structure": "a measured one from the Crystallography Open Database"}, "values": {"sites": {"N1": {"Vzz_1e21_V_per_m2": 2.94, "asymmetry": 0.43, "Vzz_axis": "towards a neighbouring C", "isotope": "14N", "quadrupole_coupling_size_MHz": 1.46, "highest_NQR_line_MHz": 1.25}, "N2": {"Vzz_1e21_V_per_m2": 2.61, "asymmetry": 0.05, "Vzz_axis": "towards a neighbouring C", "isotope": "14N", "quadrupole_coupling_size_MHz": 1.29, "highest_NQR_line_MHz": 0.985}, "N3": {"Vzz_1e21_V_per_m2": 2.65, "asymmetry": 0.12, "Vzz_axis": "towards a neighbouring C", "isotope": "14N", "quadrupole_coupling_size_MHz": 1.31, "highest_NQR_line_MHz": 1.02}, "N4": {"Vzz_1e21_V_per_m2": 3.06, "asymmetry": 0.36, "Vzz_axis": "at 13° to its shortest bond (to C)", "isotope": "14N", "quadrupole_coupling_size_MHz": 1.51, "highest_NQR_line_MHz": 1.27}, "H1": {"Vzz_1e21_V_per_m2": 2.76, "asymmetry": 0.03, "isotope": "2H", "quadrupole_coupling_size_MHz": 0.191, "highest_NQR_line_MHz": 0.145}, "H2": {"Vzz_1e21_V_per_m2": 2.7, "asymmetry": 0.07, "isotope": "2H", "quadrupole_coupling_size_MHz": 0.187, "highest_NQR_line_MHz": 0.143}, "H3": {"Vzz_1e21_V_per_m2": 2.7, "asymmetry": 0.07, "isotope": "2H", "quadrupole_coupling_size_MHz": 0.187, "highest_NQR_line_MHz": 0.144}, "H4": {"Vzz_1e21_V_per_m2": 2.74, "asymmetry": 0.08, "isotope": "2H", "quadrupole_coupling_size_MHz": 0.189, "highest_NQR_line_MHz": 0.146}, "H5": {"Vzz_1e21_V_per_m2": 2.74, "asymmetry": 0.02, "isotope": "2H", "quadrupole_coupling_size_MHz": 0.19, "highest_NQR_line_MHz": 0.143}, "H6": {"Vzz_1e21_V_per_m2": 2.71, "asymmetry": 0.09, "isotope": "2H", "quadrupole_coupling_size_MHz": 0.187, "highest_NQR_line_MHz": 0.145}, "H7": {"Vzz_1e21_V_per_m2": 2.65, "asymmetry": 0.08, "isotope": "2H", "quadrupole_coupling_size_MHz": 0.183, "highest_NQR_line_MHz": 0.141}, "H8": {"Vzz_1e21_V_per_m2": 2.82, "asymmetry": 0.03, "isotope": "2H", "quadrupole_coupling_size_MHz": 0.195, "highest_NQR_line_MHz": 0.147}, "H9": {"Vzz_1e21_V_per_m2": 2.79, "asymmetry": 0.02, "isotope": "2H", "quadrupole_coupling_size_MHz": 0.193, "highest_NQR_line_MHz": 0.146}, "H10": {"Vzz_1e21_V_per_m2": 2.67, "asymmetry": 0.08, "isotope": "2H", "quadrupole_coupling_size_MHz": 0.185, "highest_NQR_line_MHz": 0.142}, "H11": {"Vzz_1e21_V_per_m2": 2.77, "asymmetry": 0.07, "isotope": "2H", "quadrupole_coupling_size_MHz": 0.191, "highest_NQR_line_MHz": 0.147}, "H12": {"Vzz_1e21_V_per_m2": 2.76, "asymmetry": 0.07, "isotope": "2H", "quadrupole_coupling_size_MHz": 0.19, "highest_NQR_line_MHz": 0.146}, "H13": {"Vzz_1e21_V_per_m2": 2.69, "asymmetry": 0.07, "isotope": "2H", "quadrupole_coupling_size_MHz": 0.186, "highest_NQR_line_MHz": 0.143}, "H14": {"Vzz_1e21_V_per_m2": 2.73, "asymmetry": 0.07, "isotope": "2H", "quadrupole_coupling_size_MHz": 0.189, "highest_NQR_line_MHz": 0.145}, "H15": {"Vzz_1e21_V_per_m2": 2.66, "asymmetry": 0.07, "isotope": "2H", "quadrupole_coupling_size_MHz": 0.184, "highest_NQR_line_MHz": 0.141}, "H16": {"Vzz_1e21_V_per_m2": 2.71, "asymmetry": 0.08, "isotope": "2H", "quadrupole_coupling_size_MHz": 0.187, "highest_NQR_line_MHz": 0.144}, "Fe1": {"Vzz_1e21_V_per_m2": -5.96, "asymmetry": 0.31}, "Fe2": {"Vzz_1e21_V_per_m2": -5.78, "asymmetry": 0.18}, "C1": {"Vzz_1e21_V_per_m2": 4.06, "asymmetry": 0.06}, "C2": {"Vzz_1e21_V_per_m2": -6.25, "asymmetry": 0.16}, "C3": {"Vzz_1e21_V_per_m2": -5.38, "asymmetry": 0.02}, "C4": {"Vzz_1e21_V_per_m2": -5.4, "asymmetry": 0.01}, "C5": {"Vzz_1e21_V_per_m2": -5.4, "asymmetry": 0.07}, "C6": {"Vzz_1e21_V_per_m2": -6.28, "asymmetry": 0.18}, "C7": {"Vzz_1e21_V_per_m2": 2.07, "asymmetry": 0.41}, "C8": {"Vzz_1e21_V_per_m2": 4.05, "asymmetry": 0.05}, "C9": {"Vzz_1e21_V_per_m2": 4.07, "asymmetry": 0.1}, "C10": {"Vzz_1e21_V_per_m2": 2.15, "asymmetry": 0.49}, "C11": {"Vzz_1e21_V_per_m2": -5.36, "asymmetry": 0.09}, "C12": {"Vzz_1e21_V_per_m2": 3.99, "asymmetry": 0.1}, "O1": {"Vzz_1e21_V_per_m2": -1.52, "asymmetry": 0.0, "isotope": "17O", "quadrupole_coupling_size_MHz": 0.942, "highest_NQR_line_MHz": 0.283}, "O2": {"Vzz_1e21_V_per_m2": -1.47, "asymmetry": 0.3, "isotope": "17O", "quadrupole_coupling_size_MHz": 0.907, "highest_NQR_line_MHz": 0.267}, "S1": {"Vzz_1e21_V_per_m2": 15.9, "asymmetry": 0.47, "isotope": "33S", "quadrupole_coupling_size_MHz": 26.6, "highest_NQR_line_MHz": 13.8}, "S2": {"Vzz_1e21_V_per_m2": 16.4, "asymmetry": 0.4, "isotope": "33S", "quadrupole_coupling_size_MHz": 27.5, "highest_NQR_line_MHz": 14.1}}}, "ground_state": {"method": "r²SCAN+rVV10", "program": "dft", "energy_above_hull_meV_per_atom": 294, "magnetic_order": "none"}, "notes_on_the_results": {"notes": ["By Löwdin's projections, N1's p orbital along the axis of Vzz holds 1.21 electrons, and the two across it 1.37 each on average; N3's p orbital along the axis of Vzz holds 1.22 electrons, and the two across it 1.36 each on average; N4's p orbital along the axis of Vzz holds 1.21 electrons, and the two across it 1.37 each on average. These counts move charge from anions to cations, so they compare only between sites with like neighbours, and to about 0.03 electron. In our tests an imbalance of under 0.2 electron followed the gradient poorly.", "The remaining notes are on the crystal's structure and ground state.", "The crystal's relaxation moved far from the starting structure.", "Its volume ends 8% smaller than in the measured structure from which it began. The calculation leaves out thermal and zero-point expansion."]}, "run_times": {"this_property": ["r²SCAN+rVV10 single point with electric field gradients (76 atoms, 60 k-points): 73 s on 16 vCPUs (Intel Xeon).", "r²SCAN+rVV10 single point (76 atoms, 60 k-points): 2.4 min on 16 vCPUs (Intel Xeon).", "Together these used 58 vCPU-minutes."]}}